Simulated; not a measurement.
{"formula": "Ba6Pd2PtAg", "space_group": "R3", "property": "electric field gradients and quadrupole couplings", "method": {"name": "r²SCAN", "program": "our DFT code", "known_error": "These runs use's own PAW data, which differ from the ground state's."}, "notes": ["The gradients are for atoms at rest. Vzz is the tensor's principal value of largest size. A coupling is the size of eQVzz/h, for the isotope's tabulated quadrupole moment Q (Stone, IAEA, INDC(NDS)-0833, 2021). A site's number counts its element's sites in the structure's order.", "Spin–orbit coupling is left out, which can move the gradients at and beside Pt. In our tests it moved some heavy elements' by next to nothing, and Bi's in Bi₂Se₃ by over half.", "We haven't compared a gradient at Pt with measurement, so the known error doesn't cover it."], "caution": "Some of these results are doubtful; see the notes after them.", "structure": {"cell": {"a": 7.965, "c": 22.63}, "sites": [["Ba", "9b", -0.0003, 0.3326, 0], ["Ba", "9b", 0.0339, 0.6871, 0.8275], ["Pd", "3a", 0, 0, 0.2529], ["Pd", "3a", 0, 0, 0.7459], ["Pt", "3a", 0, 0, 0.0755], ["Ag", "3a", 0, 0, 0.5739]], "relaxed_in": "r²SCAN", "starting_structure": "a calculated one from the Alexandria database"}, "values": {"sites": {"Ba1": {"Vzz_1e21_V_per_m2": 6.38, "asymmetry": 0.97, "isotope": "137Ba", "quadrupole_coupling_size_MHz": 36.4, "highest_NQR_line_MHz": 20.8}, "Ba2": {"Vzz_1e21_V_per_m2": 5.68, "asymmetry": 0.76, "isotope": "137Ba", "quadrupole_coupling_size_MHz": 32.4, "highest_NQR_line_MHz": 17.7}, "Pd1": {"Vzz_1e21_V_per_m2": -0.14, "asymmetry": 0.0, "isotope": "105Pd", "quadrupole_coupling_size_MHz": 2.24, "highest_NQR_line_MHz": 0.672}, "Pd2": {"Vzz_1e21_V_per_m2": -1.65, "asymmetry": 0.0, "isotope": "105Pd", "quadrupole_coupling_size_MHz": 26.3, "highest_NQR_line_MHz": 7.9}, "Pt": {"Vzz_1e21_V_per_m2": -3.35, "asymmetry": 0.0, "Vzz_axis": "along c"}, "Ag": {"Vzz_1e21_V_per_m2": -2.27, "asymmetry": 0.0}}}, "ground_state": {"method": "r²SCAN", "program": "our DFT code", "energy_above_hull_meV_per_atom": 53, "magnetic_order": "none"}, "notes_on_the_results": {"notes": ["By Löwdin's projections in our DFT code, Pt's d orbitals hold 9.21 electrons, and dxy + dx²−y² − (dxz + dyz)/2 − dz² is 0.00, with z along the axis of Vzz. These counts move charge from anions to cations, so they compare only between sites with like neighbours, and to about 0.03 electron. A positive imbalance makes Vzz more positive, but uneven p orbitals, which aren't counted, often outweigh it.", "The gradient at Pd1, Pd2 and Pt is what is left of large parts that cancel. In our repeats of gradients over 0.3 × 10²¹ V/m² that passed our other checks, our DFT code's and VASP's sizes differed by over a quarter at 3 of 36 sites of Pd.", "At Ba1, Ba2, Pd1, Pd2 and Ag, a coarser mesh of k-points may change the gradient by up to a quarter, or by 0.04 × 10²¹ V/m² where it is small.", "Where the asymmetry is near 1, Vzz's sign and axis say little."]}, "run_times": {"this_property": ["Our DFT code, r²SCAN single point with electric field gradients (10 atoms, 11×11×11 k-mesh): 85 s on 16 vCPUs (Intel Xeon).", "Our DFT code, r²SCAN single point with electric field gradients on a coarser k-mesh as a check (10 atoms, 448 k-points): 2.0 min on 4 vCPUs (Intel Xeon).", "Our DFT code, r²SCAN single point (10 atoms, 245 k-points): 28 s on 16 vCPUs (AMD EPYC).", "Together these used 38 vCPU-minutes."]}}